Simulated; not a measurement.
{"formula": "MnNbOF5·4H2O", "space_group": "P2_1", "property": "refractive index and optical absorption", "method": {"name": "r²SCAN+U+rVV10 by independent particles, moved to HSE06's gap, without excitons, local fields, phonons or spin–orbit coupling", "program": "dft", "known_error": "We have no test on magnets, and in our tests on 54 other crystals with direct gaps over 1.2 eV, it missed the refractive index measured below the gap by 3% on average."}, "notes": ["In a magnet one shift for all transitions is crude, and those within an ion's own shell, which colour many such crystals, are missing. Local fields would lower the index and the absorption most for light polarised perpendicular to its chains.", "The onsets share the error of HSE06's gap. In our tests on 44 magnetic insulators of 3d metals, HSE06 missed the measured gap, mostly an edge of absorption, by 0.7 eV on average, and was usually too wide.", "The remaining notes are on the crystal's structure and ground state.", "In our tests on oxides of divalent Mn or Ni, the gap in r²SCAN with a U was mostly too narrow, by up to 1.8 eV.", "r²SCAN+U+rVV10 can choose the wrong magnetic order, or give one to a crystal that really has none."], "caution": "Some of these results are doubtful; see the notes after them.", "structure": {"cell": {"a": 5.398, "b": 10.329, "c": 7.482, "beta": 108.03}, "sites": [["Mn", "2a", -0.0064, 0.0006, 0.2511], ["Nb", "2a", 0.4914, 0.5026, 0.2309], ["O", "2a", 0.0972, 0.6684, 0.6046], ["O", "2a", 0.108, 0.829, 0.1231], ["O", "2a", 0.278, 0.3652, 0.6804], ["O", "2a", 0.2705, 0.1314, 0.1795], ["O", "2a", 0.2727, 0.5457, 0.0126], ["H", "2a", 0.2002, 0.6545, 0.5202], ["H", "2a", 0.1954, 0.8413, 0.0285], ["H", "2a", 0.189, 0.736, 0.6903], ["H", "2a", 0.2234, 0.7727, 0.2164], ["H", "2a", 0.2343, 0.2767, 0.7025], ["H", "2a", 0.2653, 0.2183, 0.2281], ["H", "2a", 0.2368, 0.1426, 0.0452], ["H", "2a", 0.2785, 0.366, 0.5506], ["F", "2a", 0.219, 0.1077, 0.7901], ["F", "2a", 0.2623, 0.9442, 0.5091], ["F", "2a", 0.2541, 0.3844, 0.3034], ["F", "2a", 0.359, 0.8524, 0.8587], ["F", "2a", 0.3989, 0.6433, 0.3739]], "relaxed_in": "r²SCAN+U+rVV10 (U = 1.7 eV on Mn)", "starting_structure": "a calculated one from the Materials Project"}, "values": {"refractive_index_at_long_wavelengths": 1.56, "electronic_permittivity": 2.42, "refractive_index_at_589_nm": 1.57, "refractive_index_at_589_nm_by_polarisation": {"at 18° from a": 1.52, "along b": 1.54, "at 36° from c": 1.66}, "birefringence_at_long_wavelengths": 0.124, "birefringence_at_589_nm": 0.139, "abbe_number": 43, "onset_of_direct_absorption_at_1_per_μm_eV": 3.6, "onset_above_band_gap_eV": 0.03, "onset_of_direct_absorption_at_10_per_μm_eV": 4.5, "direct_absorption_at_589_nm_per_μm": 0, "efficiency_of_an_ideal_solar_cell_0.5_μm_thick_by_direct_absorption_percent": 0.3}, "ground_state": {"method": "r²SCAN+U+rVV10", "program": "dft", "energy_above_hull_meV_per_atom": 0, "magnetic_order": "antiferromagnetic"}, "notes_on_the_results": {"notes": ["Every transition is moved up by 1.20 eV, which makes the least direct gap 3.57 eV, as in HSE06. That is also its band gap.", "The transition across r²SCAN+U+rVV10's least direct gap is forbidden or nearly so: its Kane energy 2|p|²/m is under 0.01 eV. No transition at that point up to 3.0 eV higher has a mean Kane energy of 1 eV.", "Some polarisation reaches 1 per μm at 3.59 eV, but from 3.71 to 4.45 eV none does, and only at 4.53 eV do they all. The first polarisation lies along b and the last along b, 0° apart. In between, the strongest absorption falls back to 0.00 per μm, at 3.84 eV.", "Up to 11 eV, the mean ε₂, smoothed by 0.1 eV, has 5 peaks, of which the lowest in energy and the most prominent are 0.70 at 4.6 eV, 0.96 at 6.1 eV, 2.4 at 8.1 eV and 1.9 at 9.1 eV.", "A weaker band lies below the main absorption, and the onset at 1 per μm may be either's."]}, "run_times": {"this_property": ["HSE06 single point with band energies (80 atoms, 12 k-points, bands at 8 k-points, spin-polarised): 2.1 min on 32 vCPUs (AMD EPYC).", "r²SCAN+U+rVV10 single point with independent-particle optics (80 atoms, 54 k-points, 434 bands, k·p interpolation between the k-points, spin-polarised): 3.0 min on 16 vCPUs (AMD EPYC).", "r²SCAN+U+rVV10 single point with independent-particle optics (80 atoms, 54 k-points, 1 k-point for the optics, 143 empty bands, spin-polarised): 3.6 min on 16 vCPUs (AMD EPYC).", "Together these used 2.9 vCPU-hours."]}}